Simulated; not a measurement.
{"series": "The residual resistivity of MoSi2 (C11b) as it loses its order", "what_changes": "the long-range chemical order, and lastly the lattice", "about": "These values are gathered from the members' own records, and the series may have further members that aren't given here. A pair of members is compared in the methods that have both. The methods disagree on it if two put it in opposite orders, each by more than any stated margin, and it's otherwise too close to tell if one is within that margin. Signs are counted likewise. A percentage is null where the mean size is within the margin. Agreement between methods doesn't show that they're right.", "quantities": [{"quantity": "the residual resistivity, in µΩ·cm", "methods_and_checks": [{"for": ["an order of 0.90", "an order of 0.76", "an order of 0.50"], "about": "The Kubo–Greenwood formula on plane-wave DFT in VASP, with our own extrapolation from an added scattering rate η to none, in three random supercells of about 200 sites, with their atoms at rest after relaxations by a learned potential and then PBEsol. The cells' scatter leaves a value unsure by several per cent or more, in all the methods alike, so close members' order is unsure. We didn't calculate whether a crystal would hold so much disorder. We compared about 680 of our results with about 3 defects for each 100 sites, in PBEsol, with the dilute limit by another method and program, which they needn't match exactly. In hosts with ample carriers, about 530 defects with no spin gave a median of 0.99 times that limit, with four fifths between 0.78 and 1.22 times, and all between 0.3 and 2.5. Another 70 weak scatterers, whose limit is under 5 µΩ·cm, gave 0.8 to 2.3 times, and 34 that were run with spin 0.2 to 1.9. In semimetals and other hosts with few carriers, 46 gave 0.1 to 3.3 times. That leaves out the cases that we call unresolved and ten whose guests lay in another place, and no larger amount was compared. The functionals share these errors, so their spread is no bound on them. This method narrowly passed its lab check on crystals. r²SCAN (or PBEsol, for three with moments) was off by a factor of 1.32 on average, where our limit for passing is 1.35, against the measured residual resistivities of 21 crystals with 2 to 26% of vacancies or solutes. It gave 0.6 to 1.3 times the measured value, but 3.5 times for one nitride whose perfect crystal is unstable. It put in the right order all ten pairs that differ only in amount, and whose measured values differ by over 20%. None had interstitials or exchanged atoms, and none was of NiAl, TiN, Ru, Mo, Rh or Ir."}, {"for": ["amorphous"], "about": "The Kubo–Greenwood formula on plane-wave DFT in VASP, with our own extrapolation from an added scattering rate η to none, in three glasses of about 140 atoms that a learned potential quenched, with their atoms at rest after relaxations by a learned potential and then PBEsol. The cells' scatter leaves a value unsure by several per cent or more, in all the methods alike, so close members' order is unsure. We haven't tested the size of the glass's cell, or the speed of its quench. This method missed its lab check on glasses. r²SCAN (or PBEsol, for one with moments) was off by a factor of 1.5 on average, where our limit for passing is 1.35, against the measured resistivities of 14 amorphous alloys of transition metals with Si, Al or N. It was too low for 12 of them, and sevenfold too low for the richest in Si. It also put two of Ti with Si in the wrong order, among three pairs that differ only in composition. All were of two elements, only one had N, and none had Cu, Ru, Rh, Ir, B, C, O or two transition metals."}], "members": [{"member": "an order of 0.90", "note": "Its moments began parallel, and its electrons' spins never flip. Unaligned moments or spin–orbit coupling could raise the value. r²SCAN tends to overestimate metals' moments. Above about 300 µΩ·cm, localisation and the functionals' too small gaps matter, so the true value may be far higher. The perfect crystal has few or slow carriers, which so few k-points sample poorly, so with few or weak defects the value may be off severalfold.", "PBEsol": 427.0, "r²SCAN": 478.0, "LDA": 419.0}, {"member": "an order of 0.76", "note": "Above about 300 µΩ·cm, localisation and the functionals' too small gaps matter, so the true value may be far higher. The perfect crystal has few or slow carriers, which so few k-points sample poorly, so with few or weak defects the value may be off severalfold. ", "PBEsol": 399.0, "r²SCAN": 435.0, "LDA": 395.0}, {"member": "an order of 0.50", "note": "Above about 300 µΩ·cm, localisation and the functionals' too small gaps matter, so the true value may be far higher. The perfect crystal has few or slow carriers, which so few k-points sample poorly, so with few or weak defects the value may be off severalfold. In the relaxation up to 32% of a cell's atoms on sites moved by over 0.6 Å, so the lattice has partly rebuilt itself, and the name says only how it began. A cell changed its shape by 4%, which a film's surroundings might not allow.", "PBEsol": 283.0, "r²SCAN": 309.0, "LDA": 281.0}, {"member": "amorphous", "note": "Above about 300 µΩ·cm, localisation and the functionals' too small gaps matter, so the true value may be far higher. In our lab check, glasses with 65% of Si or more came out too low, by up to sevenfold.", "r²SCAN": 432.0, "PBEsol": 388.0, "LDA": 384.0}], "agreement": {"margin": 2.0, "all methods": {"on_each_member's_sign": {"agree": 4, "disagree": 0}, "on_each_pair's_order": {"agree": 6, "disagree": 0}}, "r²SCAN against PBEsol": {"on_each_member's_sign": {"agree": 4, "disagree": 0}, "on_each_pair's_order": {"agree": 6, "disagree": 0}, "mean_difference": 39.2, "mean_absolute_difference_as_percent_of_the_mean_size": 10.5, "mean_absolute_difference_in_changes_between_members_as_percent_of_their_mean_size": 18.7}, "LDA against PBEsol": {"on_each_member's_sign": {"agree": 4, "disagree": 0}, "on_each_pair's_order": {"agree": 6, "disagree": 0}, "mean_difference": -4.5, "mean_absolute_difference_as_percent_of_the_mean_size": 1.2, "mean_absolute_difference_in_changes_between_members_as_percent_of_their_mean_size": 4.1}}}]}